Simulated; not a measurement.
{"formula": "TlSbO3", "space_group": "P6_322", "property": "relaxed structure and formation energy", "method": {"name": "r²SCAN+rVV10", "program": "our DFT code", "known_error": "On layered crystals in our tests, it missed measured formation enthalpies by 0.08 eV per atom and volumes by 1.9% on average. Its competing phases and elements may have used any of our builds. Put on one zero, their energies agreed within 0.13 meV per atom in nine of ten, but about one magnetic run in fifty ended in another state."}, "notes": ["A learned potential took the relaxation's first steps, and DFT finished it. No distortion of lower symmetry was looked for, except any that an order of spins or orbitals brings, so the crystal may be unstable against one.", "The values with spin–orbit coupling rest on a further run, with no atom moved. All the others leave it out. In our tests on six compounds, our DFT code and VASP differed by 0.01 eV per atom on average in the coupling's effect on the formation energy.", "The hull is built from a list of measured and predicted phases of these elements, in the same method. Most of those were relaxed by a learned potential and then loosely by DFT, which in a few left the potential's cell as it was.", "Without spin–orbit coupling, which lowers free atoms of Tl, Pb, Bi and Po, the cohesive energy is too high.", "A label such as Sb1 counts that element's sites, in the structure's order.", "The formation energy is relative to hcp Tl, rhombohedral Sb and O₂ molecules.", "The gap in r²SCAN+rVV10 is typically 20 to 30% too narrow, by our tests."], "caution": "Some of these results are doubtful; see the notes after them.", "structure": {"cell": {"a": 5.323, "c": 14.025}, "sites": [["Tl", "4f", "1/3", "2/3", -0.0625], ["Sb", "2b", 0, 0, 0.25], ["Sb", "2c", "1/3", "2/3", 0.25], ["O", "12i", 0.0478, 0.3333, 0.171]], "relaxed_in": "r²SCAN+rVV10", "before_relaxation": {"source": "a calculated one from the Materials Project", "space_group": "P6_322", "cell": {"a": 5.403, "c": 16.244}, "sites": [["Tl", "4f", "1/3", "2/3", 0.0547], ["Sb", "2b", 0, 0, 0.25], ["Sb", "2c", "1/3", "2/3", 0.25], ["O", "12i", 0.0641, 0.3361, 0.1777]]}}, "values": {"formation_energy_eV_per_atom": -1.429, "energy_above_hull_meV_per_atom": 0, "cohesive_energy_eV_per_atom": 4.17, "band_gap_eV": 2.72, "gap_is_direct": false, "least_direct_gap_eV": 2.74, "density_g_per_cm3": 7.22, "volume_Å3_per_atom": 17.21, "magnetic_order": "none", "formation_energy_with_spin_orbit_eV_per_atom": -1.389, "band_gap_with_spin_orbit_eV": 2.64, "least_direct_gap_with_spin_orbit_eV": 2.69, "dimensions_of_bonding": 2, "is_polar": false, "nearest_neighbours_Å": {"Sb–O": 2.0, "Tl–O": 2.54}, "neighbours": {"Tl": "3 O at 2.54 Å [TlO₃ trigonal pyramid]", "Sb1": "6 O at 2.00 Å [SbO₆ octahedron, angles 79 to 98°]", "Sb2": "6 O at 2.00 Å [SbO₆ octahedron, angles 79 to 98°]", "O": "2 Sb at 2.00 Å (101° apart) and 1 Tl at 2.54 Å"}, "shortest_distances_of_other_pairs_Å": {"Sb–Sb": 3.07, "Tl–Tl": 3.54}, "lowest_mixture_of_other_formulas": [{"formula": "TlSb5O13", "space_group": "Cmcm", "share_of_atoms": 0.633, "formation_energy_eV_per_atom": -1.506, "structure_is_by_analogy": true}, {"formula": "Tl5SbO5", "space_group": "Cmc2_1", "share_of_atoms": 0.367, "formation_energy_eV_per_atom": -1.071, "structure_is_from": "the Materials Project"}], "energy_above_that_mixture_meV_per_atom": -82}, "measured": ["Measured: volume 17.40 Å³/atom (diffraction)."], "notes_on_the_results": {"notes": ["The crystal's relaxation moved far from the starting structure.", "Through its 3 O, Tl shares corners with 6 Sb. Through its 6 O, each Sb shares edges with 3 Sb, and corners with 6 Tl.", "The strongest bonds, judged by their lengths, form layers, and the shortest contact between those is Tl–Tl at 3.54 Å.", "Another structure of this formula, one from the Materials Project in space group R-3, is level with the crystal, and has nearly the same volume.", "No moments survive from a start with parallel spins.", "The band gap is indirect, from Γ to a point near k = (0.12, 0, 0). At their nearest, the two edges' k-points lie 0.17 Å⁻¹ apart. The least direct gap lies at Γ. Here k is in the reciprocal axes of the conventional cell."]}, "run_times": {"relaxation_and_ground_state": ["Our DFT code, r²SCAN+rVV10 single point, 2 runs (20 atoms): 13 s (32 k-points) and 17 s (50 k-points, spin-polarised) on 4 vCPUs (Intel Xeon 6975P-C).", "Our DFT code, r²SCAN+rVV10 relaxation, 3 runs (20 atoms): from 17 s (50 k-points, 2 steps) to 46 s (50 k-points, 16 steps) on 4 vCPUs, summing to 80 s.", "Our DFT code, r²SCAN+rVV10 single point with band energies, 2 runs (20 atoms, 50 k-points): 14 s (bands at 13 k-points) and 39 s (bands at 39 k-points) on 4 vCPUs.", "Our DFT code, r²SCAN+rVV10+SOC single point with band energies (20 atoms, 32 k-points, bands at 10 k-points): 56 s on 4 vCPUs (Intel Xeon 6975P-C).", "Together these used 15 vCPU-minutes."]}}